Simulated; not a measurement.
{"formula": "Ag7IrF12", "space_group": "P-1", "property": "magnetic moments under pressure", "method": {"name": "r²SCAN, from cells of slightly less and more volume with the shape and atoms relaxed, at 0 K", "program": "dft", "known_error": "In our tests of r²SCAN on three strongly magnetic metals, the net moment's fall with pressure was within 12% of the measured one in two of them, but three times too small in YFe₂, and in 29 crystals whose d ln m/d ln V was 1 or more, another meta-GGA found no magnetic order in half, and typically differed by a factor of two in the rest."}, "notes": ["The values leave out spin–orbit coupling.", "The remaining notes are on the crystal's structure and ground state.", "Without a U, r²SCAN can turn an insulating oxide or halide with moments into a metal.", "The magnetic orders were compared without spin–orbit coupling, which is strong on Ir, and can change which is lowest.", "r²SCAN can give a metal moments that are too large, or that the real one lacks, and can choose the wrong order."], "caution": "The crystal's structure or ground state is in some doubt; see the notes after the results.", "values": {"log_moment_slope_with_log_volume": -0.2, "hydrostatic_bulk_modulus_GPa": 44.3}, "structure": {"cell": {"a": 7.18, "b": 8.24, "c": 10.135, "alpha": 77.6, "beta": 73.17, "gamma": 83.7}, "sites": [["Ag", "2i", 0.0024, 0.6167, 0.5989], ["Ag", "2i", 0.2184, 0.9217, 0.3432], ["Ag", "2i", 0.2247, 0.3699, 0.9325], ["Ag", "2i", 0.2493, 0.7499, 0.7509], ["Ag", "2i", 0.2738, 0.1307, 0.5669], ["Ag", "2i", 0.2817, 0.579, 0.1564], ["Ag", "2i", 0.4956, 0.8866, 0.8996], ["Ir", "1a", 0, 0, 0], ["Ir", "1h", 0.5, 0.5, 0.5], ["F", "2i", 0.0342, 0.7026, 0.3633], ["F", "2i", 0.0389, 0.4167, 0.1596], ["F", "2i", 0.0622, 0.8986, 0.6205], ["F", "2i", 0.0945, 0.7639, 0.0181], ["F", "2i", 0.1673, 0.0583, 0.0992], ["F", "2i", 0.201, 0.0601, 0.8272], ["F", "2i", 0.2975, 0.4423, 0.6721], ["F", "2i", 0.335, 0.4411, 0.4], ["F", "2i", 0.4051, 0.7351, 0.4805], ["F", "2i", 0.4387, 0.6014, 0.8797], ["F", "2i", 0.464, 0.0828, 0.3422], ["F", "2i", 0.4673, 0.795, 0.1352]], "relaxed_in": "r²SCAN", "starting_structure": "a calculated one from the Alexandria database"}, "ground_state": {"method": "r²SCAN", "program": "dft", "energy_above_hull_meV_per_atom": 26, "magnetic_order": "ferrimagnetic", "kind_of_order_is_decided_in_this_method": false}, "notes_on_the_results": {"notes": ["With 2% less and more volume (steps of 0.02 in ln V), and the shape and atoms relaxed, in the same magnetic order, the pressure changes by +1.05 and −0.72 GPa, which is a bulk modulus of 44.3 GPa. Each 1% of volume changes a by 0.42%, b by 0.26% and c by 0.21%, and the angles too.", "The integral of the spin density's size, which is 0.10 μB per atom, changes by +0.24% when squeezed and by −0.57% when stretched, so d ln m/d ln V is −0.20. The net moment changes by −0.001 and −0.001 μB per formula unit.", "The remaining notes are on the crystal's structure and ground state.", "The crystal's relaxation began in space group R-3 with 20 atoms in the primitive cell, and didn't keep that symmetry.", "The magnetic order is undecided, since a start with parallel spins from this structure ends lower.", "Against the structure on which the magnetic orders were first compared, the lowest one's relaxation strains the crystal by up to 34.0% and shifts atoms by up to 1.35 Å.", "Relaxed from the crystal's structure, a start with parallel spins ends as low or lower, so the magnetic order is in doubt.", "The magnetic order is in doubt, since the runs that ranked the orders may have filled the orbitals differently.", "The ground state's Fermi level lies about 0.4 eV below a gap of about 0.8 eV, with 4 holes between them for every 40 atoms."]}, "run_times": {"this_property": ["r²SCAN relaxation in a fixed cell, 11 runs (40 atoms, 196 k-points, spin-polarised): from 16 min to 49 min (both of those: 7 steps) on 16 vCPUs (Intel Xeon), summing to 4.9 h."]}}